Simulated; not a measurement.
{"formula": "BiAlO3", "space_group": "R3c", "property": "point defect", "of": {"defect": "Si on Al's site"}, "method": {"name": "HSE06 supercell at one k-point, with the atoms held where r²SCAN left them after a search in PBEsol, and corrected for its size", "program": "VASP 6.6.1, with our DFT code for the band gap and the permittivities, and pydefect 0.10.1 for the correction", "known_error": "Twenty donors' levels were 0.13 eV from measured ones on average, but the eight deeper than 0.1 eV were 0.3 off and the worst 1.2."}, "notes": ["Charges from +1 to −1 were calculated, in a supercell of 80 atoms whose images lie 10.7 Å apart. There, at one mean-value k-point, away from Γ, VASP relaxed eight defect structures with PBEsol, and then, with r²SCAN, the best at each charge that the defect held. A relaxation stops, often at its first step in the second functional, once it is predicted to gain under 4 meV more in the first or 8 meV in the second, and that gain is counted. One that runs out of steps may have up to 50 meV left. The size correction (after Kumagai and Oba) uses a static permittivity of 30 to 56 by axis.", "Only the nearest neighbours are listed, so longer bonds may be left out.", "A shallow level's depth isn't the hybrid's own, since the model takes its mass and permittivity from the study in r²SCAN. In such a compound of Bi, HSE06's gap may be too wide as well as too narrow, and the levels' depths err with it.", "The remaining notes are on the crystal's structure and ground state.", "The measured crystal that matches it was made under high pressure, and may be only metastable at normal pressure.", "A real form can lie above another if it is made at high pressure or temperature. DFT can also misrank two forms, as r²SCAN puts rutile above anatase, and hcp Co above bcc.", "With spin–orbit coupling a gap in r²SCAN is usually too narrow, so it needn't be nearer the real one than the gap without."], "caution": "Some of these results are doubtful; see the notes after them.", "values": {"host_band_gap_eV": 4.14, "stable_charges": [1, 0], "transition_levels": [{"charges": "+1/0", "above_valence_band_eV": 4.14, "below_conduction_band_eV": 0.0, "kind": "shallow donor"}]}, "structure": {"cell": {"a": 5.373, "c": 13.358}, "sites": [["Bi", "6a", 0, 0, 0], ["Al", "6a", 0, 0, 0.2241], ["O", "18b", 0.1352, 0.3445, 0.295]], "relaxed_in": "r²SCAN", "starting_structure": "a measured one from the Crystallography Open Database"}, "ground_state": {"method": "r²SCAN", "program": "our DFT code", "energy_above_hull_meV_per_atom": 53, "magnetic_order": "none"}, "notes_on_the_results": {"notes": ["VASP then ran HSE06 on three of the defect's structures and on the perfect cell, with the atoms held. Those are the states that were stable in r²SCAN or might become so, and the hybrid hasn't tested any other charge. The valence-band top is the perfect cell's highest level, moved by r²SCAN's step from its k-point to the true top, and the gap of 4.1 eV is HSE06's by our DFT code. These values leave out spin–orbit coupling, which narrows the ground state's gap by 0.43 eV.", "As the Fermi level rises through the gap, the defect's charge goes from +1 to 0. (+1/0) is shallow: no deeper state of its electron was found, and a hydrogen-like model with a calculated band mass of 0.38 free-electron masses binds it by under 0.01 eV. No negative state was found to be stable in the gap (though the crossing (+1/−1) lies only 0.18 eV inside the conduction band).", "Counting from the valence-band top, the study from r²SCAN's energies, in the same gap, has (+1/0) shallow, under 0.01 eV from the conduction-band bottom by a hydrogen-like model.", "At a charge of +1, it has 6 O at 1.78 to 1.89 Å, where Al had 6 O at 1.87 to 1.98 Å.", "In HSE06 some of the charge is in a band at a charge of 0, so that state is left out.", "At a charge of −1 the extra electrons spread widely from each of the search's usual starting structures that settled in PBEsol, whose conduction band lies too low. So four distorted starting structures were relaxed again at a k-point where that band lies 0.50 eV higher. The lowest structure that kept those electrons localised wasn't the best at that charge back at the usual k-point. A DX centre isn't ruled out.", "These further numbers aren't settled. A state at a charge of 0 isn't counted, since some of the charge is in a band. If it is counted, then by HSE06's own states, at +1, 0 and −1, (+1/0) lies 0.32 eV inside the conduction band. The energy of so spread an electron depends on the cell. At its one k-point, the perfect crystal's lowest empty level lies 0.60 eV above the conduction-band bottom, and the electron gains up to 0.15 eV by exchange with itself.", "The remaining notes are on the crystal's structure and ground state.", "Another structure of this formula, one built by analogy with a form of BiGaO₃, in space group Pcca, lies 7 meV per atom below the crystal.", "Without spin–orbit coupling, a wide gap in r²SCAN of an oxide of Bi is typically within about 10% of the measured edge of absorption."]}, "run_times": {"this_property": ["Our DFT code, r²SCAN single point (10 atoms, 108 k-points): 6 s on 4 vCPUs (AMD EPYC).", "Our DFT code, HSE06 single point with band energies (10 atoms, 4×4×4 k-mesh, bands at 1 k-point): 13 s on 16 vCPUs (AMD EPYC).", "Our DFT code, r²SCAN single point with band energies (10 atoms, 196 k-points, bands at 4 k-points): 8 s on 4 vCPUs (AMD EPYC).", "Our DFT code, r²SCAN DFPT Γ-point phonons, permittivity and Born charges with their ground state (10 atoms, 108 k-points, further k-points of its own for the field's response): 13 s on 16 vCPUs (AMD EPYC).", "pydefect, finite-size charge corrections, 11 runs: 2 to 3 s each on 4 vCPUs, summing to 25 s.", "Its runs, timed or not, include those on the perfect crystal, and the semilocal search for the defect's structures."]}}